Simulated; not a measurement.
{"formula": "MgMnGeO4", "space_group": "Imma", "property": "band gap", "method": {"name": "HSE06, without phonons or spin–orbit coupling", "program": "dft", "known_error": "In our tests on eight chalcogenides of divalent manganese, HSE06 missed the measured gap by 0.3 eV on average, and was about 1 eV too narrow in the one oxide."}, "notes": ["Whether the gap is direct is judged in the zone of the magnetic cell, which is twice as large as the crystal's primitive cell and folds its bands.", "The remaining notes are on the crystal's structure and ground state.", "r²SCAN+U can choose the wrong magnetic order, or give one to a crystal that really has none."], "caution": "The crystal's structure or ground state is in some doubt; see the notes after the results.", "values": {"band_gap_eV": 1.76, "gap_type": "direct", "least_direct_gap_eV": 1.76, "sizes_of_the_largest_moments_within_atomic_spheres_μB": {"Mn": 4.18}}, "structure": {"cell": {"a": 5.942, "b": 5.936, "c": 8.698}, "sites": [["Mg", "4e", 0, 0.25, 0.642], ["Mn", "4c", 0.25, 0.25, 0.25], ["Ge", "4a", 0, 0, 0], ["O", "8h", 0, 0.0019, 0.2122], ["O", "8i", 0.2214, 0.25, -0.0016]], "relaxed_in": "r²SCAN+U (U = 1.7 eV on Mn)", "starting_structure": "a guess, made by putting other elements into a known structure and scaling its cell"}, "ground_state": {"method": "r²SCAN+U", "program": "dft", "energy_above_hull_meV_per_atom": 95, "band_gap_eV": 0.79, "magnetic_order": "antiferromagnetic"}, "notes_on_the_results": {"notes": ["The remaining notes are on the crystal's structure and ground state.", "Another structure of this formula, one from the Materials Project in space group Pnma, lies 91 meV per atom below the crystal."]}, "run_times": {"this_property": ["HSE06 single point with band energies (28 atoms, 24 k-points, bands at 3 k-points, spin-polarised): 53 s on 16 vCPUs (AMD EPYC)."]}}